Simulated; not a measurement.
{"formula": "ZnMnAlS4", "space_group": "Imma", "property": "magnetocrystalline anisotropy and orbital moments", "method": {"name": "r²SCAN with spin–orbit coupling, in the projected form, by second variation, summed by tetrahedra, without the spins' canting", "program": "dft", "known_error": "On 20 ferromagnetic metals in our tests, given their measured structures and orders, it had the measured easy direction for 16 and the anisotropy constant within a factor of two for 10, but another order can reverse its sign. r²SCAN has no unique form for spins that can tilt. On 60 random magnets with small cells, in the DFT code but with smearing, older PAW data and coarser k-meshes, the spin–orbit part in its multicollinear form, which we trust less, differed from the projected form's by a median of 21%, and had the other sign for 6."}, "notes": ["The anisotropy field is 2K/M, the magnetic hardness is √(K/μ₀M²), and the bound on the energy product is for a coercivity as large as that field.", "The anisotropy is for 0 K, and includes the dipolar energy.", "An element's sites are numbered as they come in the structure.", "The remaining notes are on the crystal's structure and ground state.", "Without a U, r²SCAN can turn an insulating sulfide or selenide with moments into a metal, as r²SCAN did GaV₄S₈ in our tests, though most such metals had no gap in HSE06 either.", "r²SCAN can give a metal moments that are too large, or that the real one lacks, and can choose the wrong order."], "values": {"anisotropy_constant_MJ_per_m3": 0.083, "anisotropy_energy_meV_per_magnetic_atom": 0.066, "easy_axis": "a", "hard_axis": "c", "direction_is_clear_of_the_k_point_error": true, "anisotropy_field_T": 0.57, "magnetic_hardness_parameter": 0.88, "bound_on_the_energy_product_kJ_per_m3": 27, "spin_magnetisation_T": 0.37}, "structure": {"cell": {"a": 7.153, "b": 7.178, "c": 9.914}, "sites": [["Zn", "4e", 0, 0.25, 0.626], ["Mn", "4c", 0.25, 0.25, 0.25], ["Al", "4a", 0, 0, 0], ["S", "8h", 0, 0.0151, 0.2407], ["S", "8i", 0.2291, 0.25, 0.0068]], "relaxed_in": "r²SCAN", "starting_structure": "a calculated one from the Alexandria database"}, "ground_state": {"method": "r²SCAN", "program": "dft", "energy_above_hull_meV_per_atom": 23, "magnetic_order": "ferromagnetic"}, "notes_on_the_results": {"notes": ["Spin–orbit coupling is added to the collinear state by second variation. In r²SCAN the spin moments within atomic spheres are Mn 3.77, S2 −0.03 μB.", "The easiest direction is a. Spins along b cost 0.066 meV per magnetic atom more, and along c, the hardest, 0.176. The barrier between the first two is K = 0.083 MJ/m³, to within about 0.002 from the k-points and how they are summed.", "In meV per magnetic atom, the energy along b less that along a is made of +0.017 from spin–orbit coupling in second variation with smearing, +0.001 from removing the smearing and +0.048 from the dipolar fields between the atoms (without a sample's shape). Half the change in each element's spin–orbit energy is Zn +0.003, Mn +0.005, Al +0.000, S +0.008. That splits what two elements cause together equally between them, and would add up to the first part if second order were exact.", "Orbital moments projected on orthogonalised (Löwdin) atomic orbitals are all under 0.002 μB.", "The dipolar part is summed over the spin density of the run without spin–orbit coupling. It leaves out each atom's field on itself, taking an atom to be all the points that lie nearest to it. With touching spheres as the atoms, it would be +0.047 meV per magnetic atom, in place of +0.048.", "In its projected form, r²SCAN sees the spin density only along the direction that is being tested, so a tilt of the spins away from that direction has no exchange field. Symmetry lets the spins cant when they lie along some of these directions. The projected form leaves out the energy of that canting, which can exceed the whole anisotropy, and reverse its sign.", "The finest k-mesh has 1,728 points. The directions' energies are summed on it by tetrahedra, which have no smearing but converge more slowly with the k-mesh. The density, the spin and orbital moments and the elements' shares have a Gaussian smearing of 0.1 eV. The PAW data and the cutoff, of 528 eV, are the defaults of the DFT code."]}, "run_times": {"this_property": ["r²SCAN single point (14 atoms, 6×6×6 k-mesh, spin-polarised): 30 s on 4 vCPUs (Intel Xeon).", "NumPy and SciPy, dipolar sum over the spin density: 8 s on 4 vCPUs (Intel Xeon).", "r²SCAN single point with force-theorem magnetic anisotropy, continued from the converged state (14 atoms, 6×6×6 k-mesh, 12×12×12 k-mesh for the non-self-consistent bands, spin-polarised): 3.8 min on 4 vCPUs (Intel Xeon).", "Together these used 18 vCPU-minutes."]}}